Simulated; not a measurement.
{"formula": "CsLiZrS3", "space_group": "Cmcm", "property": "spin–orbit splittings at the band edges", "method": {"name": "r²SCAN with spin–orbit coupling", "program": "dft", "known_error": "In our tests on 11 semiconductors with no atom heavier than tellurium, r²SCAN's split-off energies were typically 5% under the measured ones (in Carrier and Wei, arXiv:cond-mat/0403409), while its gaps are usually too narrow, and its spin splittings have had only one test against measurement (Sakano et al., arXiv:1205.3005)."}, "notes": ["The bands, and so the gap, were made self-consistent with spin–orbit coupling, with no atom moved.", "The crystal has an inversion, which with time reversal keeps every level twofold, so no band's spins are split.", "Coordinates of k are in the reciprocal axes of the conventional cell.", "The remaining notes are on the crystal's structure and ground state.", "The gap in r²SCAN is typically 20 to 30% too narrow, by our tests."], "structure": {"cell": {"a": 3.846, "b": 15.249, "c": 10.089}, "sites": [["Cs", "4c", 0, 0.2626, 0.25], ["Li", "4c", 0, 0.5418, 0.25], ["Zr", "4a", 0, 0, 0], ["S", "4c", 0, 0.9555, 0.25], ["S", "8f", 0, 0.3891, 0.5433]], "relaxed_in": "r²SCAN", "starting_structure": "a calculated one, made by putting other elements into a structure from the Materials Project or the Crystallography Open Database and relaxing it with the learned potential PET-OMat"}, "values": {"r²SCAN_gap_without_the_coupling_eV": 1.66, "r²SCAN_gap_with_the_coupling_eV": 1.64, "valence_top_at": "Γ", "conduction_bottom_at": "near k = (0.5, 0.17, 0)", "valence_spin_splitting_meV": 0, "valence_spin_splitting_coefficient_α_eV_Å": 0, "conduction_spin_splitting_meV": 0, "conduction_spin_splitting_coefficient_α_eV_Å": 0}, "ground_state": {"method": "r²SCAN", "program": "dft", "energy_above_hull_meV_per_atom": 7, "magnetic_order": "none"}, "notes_on_the_results": {"notes": ["Without the coupling, neither edge is a threefold level that lies clear of the other bands, so no split-off energy is given."]}, "run_times": {"this_property": ["r²SCAN+SOC single point with band energies (12 atoms, 48 k-points, with a search for the band edges over many further k-points): 10 s on 16 vCPUs (AMD EPYC)."]}}